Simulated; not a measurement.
{"film": "amorphous In₂O₃", "defect": "an oxygen vacancy", "method": "Plane-wave PAW DFT in VASP 6.6.1, with the potentials In_d, Ga_d_GW, Zn, O and H, at 450 eV, in a periodic amorphous cell of about 72 metal atoms, made self-consistent at the one k-point (¼, ¼, ¼). Each run begins with a rough one in PBEsol, which in a charged cell gives a BRMIX warning, as it starts from neutral atoms. Every run is a single point at a structure that r²SCAN relaxed in our DFT code, in a cell that a learned potential had quenched. A defect's structure is a minimum from a search about one site. It needn't be the lowest there, nor its charge the stable one. The cell has one defect for about 100 O, and a uniform background cancels any charge. Its O are matched to the perfect film's by the least movement, which also names any vacant site, and a distance from the defect is from the nearest of that site and its H. r²SCAN and LAK are meta-GGAs, and HSE06 is a screened hybrid. A shift is a core electron's binding energy, as XPS sees it, less its element's mean in the perfect cell. An initial-state shift has no hole, and is that of the depth of r²SCAN's 1s level, for the metals too. A shift with the hole comes from the cost in total energy of taking an electron from one atom's O 1s, In 3d, Ga 2p or Zn 2p shell and out of the cell, while the valence electrons relax, without spin, and the atoms and the other core electrons are held. That cost less the 1s level's depth is set against its mean over eight O, or two atoms of that metal, drawn at random from the perfect cell, and the difference is added to the initial-state shift. A defect's cell is aligned with the perfect one on the levels of the half of the atoms that lie furthest from the defect. The atoms described are any hydroxyl's O, the nearest metal to any H on metal and, where electrons are trapped, the nearby metal or pair of metals whose spheres gain most s electrons in r²SCAN. Beside an H, those must also match the metals that hold the electrons in our DFT code. If that leaves no O or no metal, the most changed one is added, which is that within 4 Å whose 1s level the defect moves most, up or down. In, Ga and Zn count as bonded to O within 2.65, 2.35 and 2.5 Å, and to H within 2.45, 2.2 and 2.25, and H to O within 1.3.", "film's_making": "The film is modelled by 7 cubic, periodic and stoichiometric cells of 180 atoms, with no surface and no hydrogen of their own. A learned potential cooled each from a melt, at 30 K/ps from 1,900 to 700 K, at no pressure. Most compositions were cooled more slowly, but those like this one then tend to crystallise. 5 more of this film's cells were dropped for beginning to crystallise. r²SCAN relaxed the cells to zero pressure, though a cube keeps a shear stress of about 1 GPa, and aged them: it put a vacancy (neutral, and +2) or a proton at each O, or a hydride beside each metal atom, relaxed, undid that and relaxed again, and kept any form that was over 0.04 eV lower with no O–O or metal–metal bond. A wider search can still find lower ones. A sputtered or ALD film isn't made so, and its structure may differ.", "known_errors": "An initial-state shift can have the wrong sign beside a defect: in our first 450 or so defects, r²SCAN's hole added 0.4 to 1.0 eV at a hydroxyl, and took 0.3 to 1.0 eV from a metal with trapped electrons, 0.2 ± 0.1 from a hydride's metal and 0.1 ± 0.2 from an O beside a vacancy. Beside a charged defect that was alone, with no free carriers, the shifts would be roughly 0.2 eV higher for each positive charge and lower for each negative one, which can be 100% of them, and that isn't added. The few drawn atoms leave the zero of the shifts with a hole unsure by about 0.04 eV, or 8% of a shift of 0.5 eV. In five defects' cells, a cutoff of 600 eV or four k-points moved r²SCAN's shifts by at most 0.01 eV, or 2% of their mean size. Between gases, such shifts were within about 5% of those of PySCF with all electrons, though each metal had only two or three gases. No larger cell was tried, and no second code has repeated a film.", "lab_check": "Against hydroxyls' measured O 1s shifts in eight crystalline hydroxides and oxyhydroxides, r²SCAN's were 14% (0.16 eV) off on average, mostly too small, which passes our bar of 25%. LAK's and HSE06's were 12% off. In amorphous InGaZnO₄, ZnGa₂O₄ and ZnAl₂O₄, seven separations of O 1s from a metal's line, less the same in that metal's own oxide, were 92% (0.23 eV) off in r²SCAN, which misses that bar, though the sources themselves scatter by 0.1 to 0.3 eV. The shifts of metal–metal bonds in GaSe and InSe had the right sign and were 33% too small, but are too few for a test. No shift at a vacancy or a hydride was checked.", "series": "XPS shifts: oxygen vacancies in amorphous In₂O₃", "cell": {"name": "cell 1, site 115", "atoms_with_no_defect": "In72 O108", "side_Å": 13.46, "film's_density_g/cm³": 6.77}, "charge": "0", "metals_about_the_vacant_site_in_the_perfect_film": "In3", "atoms_within_4_Å_of_the_defect_or_described_below,_by_their_numbers_in_this_cell,_xyz_in_Å": "the vacant site: 0.00 0.00 0.00; In 50: 0.46 -1.56 0.66; In 6: 1.25 1.19 0.60; In 37: -0.63 0.78 -2.26; O 157: 0.57 2.15 -1.24; O 91: -0.73 -3.07 -0.18; O 78: 0.15 2.97 1.31; O 106: -1.29 -1.05 -2.83; O 146: -0.58 -2.19 2.44; O 129: 2.39 -2.33 -0.19; O 147: 0.07 0.76 3.27; O 173: 2.22 -1.17 2.29; In 38: -1.43 1.85 2.47; O 138: 3.31 0.89 -0.02; O 126: -2.28 1.89 -1.76; O 166: -2.64 2.45 0.83; In 67: -1.08 3.53 -0.44; O 124: 2.51 1.97 2.27", "about_this_form": ["The perfect film here is a lower form of the cell, to which the search for this defect led, though the drawn atoms are the first form's."], "atoms": [{"line": "O 1s of atom 157", "is": "the most changed O within 4 Å", "neighbours_(and_how_many_O_each_metal_has)": "In at 2.08 Å (4 O), In at 2.19 Å (4 O), In at 2.24 Å (5 O), In at 2.29 Å (7 O)", "from_the_defect_Å": 2.55, "in_the_perfect_film": "In at 2.16 Å (5 O), In at 2.16 Å (5 O), In at 2.17 Å (5 O), In at 2.24 Å (7 O)", "moved_from_there_Å": 0.18, "initial-state_shift_in_r²SCAN_eV": 0.64, "of_which_the_change_from_the_perfect_film_eV": 0.42, "shift_with_the_hole_eV": {"r²SCAN": 0.46, "LAK": 0.44, "HSE06": 0.48}}, {"line": "In 3d of atom 50", "is": "a metal with a share of the trapped electrons", "neighbours": "O at 2.10, 2.16, 2.25 and 2.43 Å; nearest metal In at 2.86 Å", "from_the_defect_Å": 1.75, "in_the_perfect_film": "O at 2.07, 2.07, 2.12, 2.17 and 2.29 Å; nearest metal In at 3.07 Å", "moved_from_there_Å": 0.31, "s_electrons_gained_in_r²SCAN": 0.11, "initial-state_shift_in_r²SCAN_eV": 0.62, "of_which_the_change_from_the_perfect_film_eV": 0.51, "shift_with_the_hole_eV": {"r²SCAN": 0.08, "LAK": 0.06, "HSE06": 0.07}}, {"line": "In 3d of atom 6", "is": "a metal with a share of the trapped electrons", "neighbours": "O at 2.18, 2.19, 2.20 and 2.23 Å; nearest metal In at 2.86 Å", "from_the_defect_Å": 1.82, "in_the_perfect_film": "O at 2.07, 2.12, 2.15, 2.16 and 2.18 Å; nearest metal In at 3.19 Å", "moved_from_there_Å": 0.3, "s_electrons_gained_in_r²SCAN": 0.08, "initial-state_shift_in_r²SCAN_eV": 0.74, "of_which_the_change_from_the_perfect_film_eV": 0.38, "shift_with_the_hole_eV": {"r²SCAN": 0.21, "LAK": 0.21, "HSE06": 0.18}}], "other_atoms_within_4_Å": {"columns": "the atom (and its neighbours), its distance from the defect in Å, its initial-state shift in r²SCAN, and the change in that from the perfect film, in eV", "rows": ["In 37 (4 O, was 5 O) 2.48 0.64 0.57", "O 91 (In3) 3.16 0.04 0.01", "O 78 (In4) 3.25 0.14 0.04", "O 106 (In3) 3.28 0.28 0.38", "O 146 (In4, was In3) 3.33 -0.15 0.00", "O 129 (In4) 3.34 0.27 -0.11", "O 147 (In3) 3.36 -0.26 0.01", "O 173 (In4) 3.40 0.09 -0.22", "In 38 (5 O) 3.40 0.21 0.01", "O 138 (In4) 3.43 0.18 -0.16", "O 126 (In4) 3.45 0.49 0.24", "O 166 (In4) 3.70 0.66 0.09", "In 67 (7 O) 3.72 0.27 0.08", "O 124 (In4) 3.91 0.12 -0.16"]}, "initial-state_shifts_in_r²SCAN_of_the_cell's_107_O": {"mean_change_from_the_perfect_film_of_the_12_within_4_Å_eV": 0.05, "greatest_eV": {"here": 0.66, "at_the_same_sites_in_the_perfect_film": 0.65}, "number_over_+0.8_eV": {"here": 0, "at_the_same_sites_in_the_perfect_film": 0}}, "mean_seconds_for_one_hole_on_16_vCPUs,_with_the_last_two_starting_from_r²SCAN's_orbitals": {"the start in PBEsol": 354, "r²SCAN": 418, "LAK": 598, "HSE06": 2665}, "run_times": ["r²SCAN ground state, with core levels and field gradients, in VASP, 2 runs (179 to 180 atoms): 464 to 645 s each on 16 vCPUs (AMD EPYC, Intel Xeon).", "single points with a core hole in r²SCAN, then LAK, then HSE06, in VASP, 3 runs (179 atoms): 3,287 to 5,520 s each on 16 vCPUs (AMD EPYC, Intel Xeon).", "LAK ground state, with core levels and field gradients, in VASP (179 atoms): 597 s on 16 vCPUs (AMD EPYC).", "HSE06 ground state, with core levels and field gradients, in VASP (179 atoms): 3,331 s on 16 vCPUs (AMD EPYC)."]}